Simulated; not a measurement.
{"formula": "MgV2O2F6", "space_group": "P1", "property": "relaxed structure and formation energy", "method": {"name": "r²SCAN+U (U = 1 eV on V)", "program": "dft", "known_error": "On oxides and halides with a U in our tests, it missed measured formation enthalpies by 0.03 eV per atom and volumes by 1% on average. Its competing phases and elements may have used one too. Put on one zero, their energies agreed within 0.13 meV per atom in nine of ten, but about one magnetic run in fifty ended in another state."}, "notes": ["A learned potential took the relaxation's first steps, and DFT finished it. No distortion of lower symmetry was looked for, except any that an order of spins or orbitals brings, so the crystal may be unstable against one.", "The hull is built from a list of measured and predicted phases of these elements, in the same method. Most of those were relaxed by a learned potential and then loosely by DFT, which in a few left the potential's cell as it was.", "The energies of the metals with a U, and of O₂, F₂ and Cl₂, each have a shift that is fitted to measured formation enthalpies.", "In our tests on fluorides of Cr and Co, the method favoured the metal's higher valence by about 0.2 eV per metal atom, which bears on the energy above the hull.", "A label such as V1 counts that element's sites, in the structure's order.", "The formation energy is relative to hcp Mg, V's fitted energy, O₂'s fitted energy and F₂'s fitted energy.", "The relaxed crystal is itself among the listed phases, one from the Materials Project.", "In our tests on five chlorides and bromides, the gap in r²SCAN with a U was up to 1.5 eV too narrow. We have tested no fluoride, whose gap may be several eV too narrow.", "r²SCAN+U can choose the wrong magnetic order, or give one to a crystal that really has none.", "A U can give moments to a compound with one d electron that really has none, as it does the metal SrVO₃, and VO₂, whose ions really pair."], "caution": "Some of these results are doubtful; see the notes after them.", "structure": {"cell": {"a": 5.279, "b": 5.279, "c": 5.955, "alpha": 90.31, "beta": 64.75, "gamma": 88.13}, "sites": [["Mg", "1a", 0, 0, 0], ["V", "1a", 0.4322, 0.2797, 0.5536], ["V", "1a", 0.9186, 0.7265, 0.5587], ["O", "1a", 0.2083, 0.4686, 0.5047], ["O", "1a", 0.6855, 0.539, 0.5432], ["F", "1a", 0.1111, 0.8315, 0.2264], ["F", "1a", 0.218, 0.9677, 0.6163], ["F", "1a", 0.2441, 0.2865, 0.9076], ["F", "1a", 0.6629, 0.1695, 0.2228], ["F", "1a", 0.7104, 0.0454, 0.6263], ["F", "1a", 0.826, 0.7271, 0.9045]], "relaxed_in": "r²SCAN+U (U = 1 eV on V)", "before_relaxation": {"source": "a calculated one from the Materials Project", "space_group": "P1", "cell": {"a": 5.415, "b": 5.422, "c": 6.071, "alpha": 89.87, "beta": 64.28, "gamma": 88.07}, "sites": [["Mg", "1a", 0, 0, 0], ["V", "1a", 0.4428, 0.2773, 0.5516], ["V", "1a", 0.9286, 0.7222, 0.5569], ["O", "1a", 0.2288, 0.4835, 0.5064], ["O", "1a", 0.7061, 0.5185, 0.5472], ["F", "1a", 0.1093, 0.823, 0.221], ["F", "1a", 0.202, 0.9838, 0.6108], ["F", "1a", 0.253, 0.274, 0.9061], ["F", "1a", 0.6698, 0.1768, 0.2164], ["F", "1a", 0.6954, 0.0244, 0.618], ["F", "1a", 0.8301, 0.7326, 0.9037]]}}, "values": {"formation_energy_eV_per_atom": -3.082, "energy_above_hull_meV_per_atom": 63, "band_gap_eV": 1.2, "gap_is_direct": false, "least_direct_gap_eV": 1.24, "density_g_per_cm3": 3.01, "volume_Å3_per_atom": 13.64, "magnetic_order": "ferromagnetic", "kind_of_order_is_decided_in_this_method": false, "net_moment_μB_per_formula_unit": 2.0, "dimensions_of_bonding": 3, "is_polar": true, "nearest_neighbours_Å": {"V–O": 1.64, "V–F": 1.89, "Mg–F": 1.9}, "neighbours": {"Mg": "5 F (2 at 1.90, 2 at 1.94 and 1 at 2.08 Å)", "V1": "2 O at 1.64 and 1.93 Å and 4 F at 1.90 to 2.07 Å [VO₂F₄ octahedron, uneven bonds, angles 79 to 100°]", "V2": "2 O at 1.64 and 1.93 Å and 4 F (3 at 1.89 to 1.92 and 1 at 2.20 Å) [VO₂F₄ octahedron, uneven bonds, angles 73 to 103°]", "O1 and O2": "2 V (1 at 1.64 and 1 at 1.93 Å) (161 to 171° apart)", "F1, F3, F4 and F6": "1 V at 1.89 to 1.91 Å and 1 Mg at 1.90 to 1.94 Å", "F2": "2 V at 1.97 and 2.20 Å and 1 Mg at 2.08 Å", "F5": "2 V at 1.92 and 2.07 Å (147° apart)"}, "shortest_distances_of_other_pairs_Å": {"Mg–V": 3.09, "V–V": 3.53}, "lowest_mixture_of_other_formulas": [{"formula": "VOF2", "space_group": "Cc", "share_of_atoms": 0.727, "formation_energy_eV_per_atom": -2.88, "structure_is_from": "our own calculations"}, {"formula": "MgF2", "space_group": "P4_2/mnm", "share_of_atoms": 0.273, "formation_energy_eV_per_atom": -3.849, "structure_is_from": "the Materials Project"}], "energy_above_that_mixture_meV_per_atom": 63}, "notes_on_the_results": {"notes": ["Through its 5 F, Mg shares edges with 2 V, and corners with 2 V. Through its 2 O and 4 F, each V shares an edge with 1 Mg, and corners with 1 Mg and 4 V (V–O/F–V 147 to 171°).", "Another structure of this formula, one from the Materials Project in space group P1 too but with its atoms arranged differently, lies 11 meV per atom above the crystal.", "The magnetic order is undecided, since the lowest states are too close to rank with confidence.", "Occupations of the d shells' natural orbitals, out of 1 for each spin, with U = 1 eV on V: V1, majority 0.95, 0.35, 0.31, 0.27, 0.22 and minority 0.29, 0.22, 0.20, 0.19, 0.09; V2, majority 0.96, 0.34, 0.32, 0.27, 0.22 and minority 0.28, 0.22, 0.20, 0.19, 0.09.", "The electrons with a U may settle in several states, and this is the lowest that a search found in this cell.", "The band gap is indirect, from the zone-boundary point k = (0, 0.5, 0) to a point near k = (0, −0.21, 0.06). Both edges of the gap belong to the majority spin. The least direct gap within one spin lies at a point near k = (0.01, −0.26, 0.03). Here k is in the reciprocal axes of the conventional cell."]}, "run_times": {"relaxation_and_ground_state": ["The learned potential PET-OMat, first guess at the structure, which DFT may not use (11 atoms): 7 s on 4 vCPUs (Intel Xeon).", "r²SCAN+U single point, 14 runs: from 11 s (11 atoms, 36 k-points, spin-polarised, light settings) to 3.0 min (22 atoms, 192 k-points, spin-polarised) on 4 vCPUs, summing to 7.9 min.", "r²SCAN+U single point, 17 runs (spin-polarised): from 9 s (22 atoms, 36 k-points, light settings) to 2.6 min (44 atoms, 96 k-points) on 16 vCPUs (AMD EPYC), summing to 6.0 min.", "r²SCAN+U single point, 3 runs (spin-polarised): from 4 s (11 atoms, 384 k-points) to 5 s (22 atoms, 192 k-points) on one H100 GPU, summing to 14 s.", "r²SCAN+U search for the lowest filling of the orbitals, 2 runs (11 atoms, 3×3×3 k-mesh, spin-polarised, light settings): 19 to 26 s each on 4 vCPUs (Intel Xeon).", "r²SCAN+U relaxation, 2 runs (spin-polarised): 32 s (11 atoms, 72 k-points, 8 steps) and 3.7 min (22 atoms, 36 k-points, 6 steps) on 4 vCPUs (AMD EPYC).", "r²SCAN+U relaxation (44 atoms, 18 k-points, spin-polarised, 6 steps): 62 s on 16 vCPUs (AMD EPYC).", "r²SCAN+U single point with band energies, 2 runs (11 atoms, 384 k-points, spin-polarised): 97 s (bands at 30 k-points) and 1.7 min (bands at 204 k-points) on 4 vCPUs (Intel Xeon).", "r²SCAN+U single point with band energies (11 atoms, 384 k-points, bands at 63 k-points, spin-polarised): 32 s on 16 vCPUs (Intel Xeon).", "Together these used 3.1 vCPU-hours and 14 s of an H100."]}}